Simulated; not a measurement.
{"formula": "MgTa2Rh3", "space_group": "P4/mmm", "property": "orbital make-up of the electronic states", "method": {"name": "r²SCAN, with Löwdin's projections of the states", "program": "our DFT code", "known_error": "In our tests on 61 crystals, our DFT code and VASP agreed within 0.05 eV on a centre and 1 point on a share nine times in ten, but another choice of orbitals often changes a share by 10 to 60% of itself, and typically moves a centre by 0.1 eV, or by 0.3 for an early metal's d and 0.7 for a metal's p."}, "notes": ["Our DFT code projects the states on free atoms' orbitals, made orthogonal by Löwdin's method, and our own script averages over energy, so counts and shares are approximate.", "A shell's centre is the mean energy of the middle 80% of its filled states, over all its element's atoms, and its marks are the means around their 10% and 90% points. Its count includes its share of the bonds, so a formally empty shell has one too.", "Energies are from the Fermi level, and states are counted down to −12 eV, or −17 for Ta 5d. A shell may have gaps between its marks, so its centre is a mean and needn't be a level. Weight in a distant band can pull a mark far out, and the centre too.", "Densities of states are of both spins, and are converged to about 5%, except beside narrow peaks and in dips. Those at the Fermi level are averaged over about 0.1 eV, so beside a steep edge they take in its tail.", "The rest of the states lies in shells that aren't named, such as most elements' outer s, or in no orbital, as between the atoms. Most metals' empty p shells aren't projected on, so their neighbours' counts and shares take in part of that weight.", "These states are calculated without spin–orbit coupling, which would split Ta 5d."], "values": {"filled_shells": {"Ta 5d": {"electrons_per_atom": 3.8, "centre_eV": -3.05, "lower_mark_eV": -5.3, "upper_mark_eV": -0.4}, "Rh 4d": {"electrons_per_atom": 8.4, "centre_eV": -3.16, "lower_mark_eV": -4.9, "upper_mark_eV": -1.5}}, "states_at_the_fermi_level_per_eV_per_atom": 0.71, "mean_states_per_eV_per_atom_in_ranges_from_the_fermi_level": {"−1.5 to 0 eV": 0.59, "−0.3 to 0 eV": 0.7, "0 to 0.3 eV": 0.75, "0 to 1.5 eV": 0.68}, "shares_at_the_fermi_level_percent": {"Ta 5d": 54, "Rh 4d": 33, "the rest": 13}, "states_at_the_fermi_level_per_eV_per_atom_of_its_element": {"Ta 5d": 1.16, "Rh 4d": 0.47}}, "structure": {"cell": {"a": 2.967, "c": 10.553}, "sites": [["Mg", "1a", 0, 0, 0], ["Ta", "2g", 0, 0, 0.3242], ["Rh", "1d", 0.5, 0.5, 0.5], ["Rh", "2h", 0.5, 0.5, 0.1662]], "relaxed_in": "r²SCAN", "starting_structure": "a calculated one from the Alexandria database"}, "ground_state": {"method": "r²SCAN", "program": "our DFT code", "energy_above_hull_meV_per_atom": 54, "magnetic_order": "none"}, "notes_on_the_results": {"notes": ["Within 1.5 eV of the Fermi level the density of states, per eV and atom and averaged over about 0.1 eV, is highest (0.81) at the upper end of that range. Within 1.5 eV of the Fermi level it is lowest (0.47) at −1.20 eV."]}, "run_times": {"this_property": ["Our DFT code, r²SCAN single point with density of states (6 atoms, 576 k-points, 3,388-point k-mesh for the density of states): 31 s on 4 vCPUs (AMD EPYC)."]}}